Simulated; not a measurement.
{"formula": "Rb2CuCl3", "space_group": "Pnma", "property": "relaxed structure and formation energy", "method": {"name": "r²SCAN+rVV10", "program": "dft", "known_error": "On compounds with a large volume per atom in our tests, it missed measured formation enthalpies by 0.06 eV per atom and volumes by 1.7% on average. Its competing phases and elements may have used any of our builds. Put on one zero, their energies agreed within 0.13 meV per atom in nine of ten, but about one magnetic run in fifty ended in another state."}, "notes": ["A learned potential took the relaxation's first steps, and DFT finished it. No distortion of lower symmetry was looked for, except any that an order of spins or orbitals brings, so the crystal may be unstable against one.", "The hull is built from a list of measured and predicted phases of these elements, in the same method. Most of those were relaxed by a learned potential and then loosely by DFT, which in a few left the potential's cell as it was.", "In our tests the cohesive energies of 22 transition metals missed by 0.4 eV per atom on average, and a compound carries its elements' errors in proportion.", "A label such as Rb1 counts that element's sites, in the structure's order.", "The formation energy is relative to bcc Rb, fcc Cu and Cl₂ molecules.", "Our list of phases has no other structure of this formula, so none was compared.", "r²SCAN binds monovalent Cu in halides too weakly against divalent Cu and the metal, by 0.3 to 0.5 eV for each Cu atom in our tests against measurement. So it makes the real CuCl, CuBr and CuI unstable, and halides with less Cu too stable.", "r²SCAN+rVV10 puts Cu's and Ag's filled d levels too high, so such a compound's gap is typically 1 to 2 eV too narrow, and can close."], "values": {"formation_energy_eV_per_atom": -1.743, "energy_above_hull_meV_per_atom": 5, "cohesive_energy_eV_per_atom": 3.36, "band_gap_eV": 2.46, "gap_is_direct": true, "least_direct_gap_eV": 2.46, "density_g_per_cm3": 3.42, "volume_Å3_per_atom": 27.6, "magnetic_order": "none", "dimensions_of_bonding": 3, "is_polar": false, "nearest_neighbours_Å": {"Cu–Cl": 2.32, "Rb–Cl": 3.23}, "neighbours": {"Rb1": "7 Cl at 3.23 to 3.29 Å", "Rb2": "7 Cl (5 at 3.27 and 2 at 3.33 Å)", "Cu": "4 Cl (1 at 2.32, 1 at 2.33 and 2 at 2.38 Å) [CuCl₄ tetrahedron, angles 106 to 121°]", "Cl1": "1 Cu at 2.32 Å and 5 Rb (2 at 3.23 and 3 at 3.27 Å)", "Cl2": "2 Cu at 2.38 Å (121° apart) and 4 Rb (1 at 3.27, 1 at 3.29 and 2 at 3.33 Å)", "Cl3": "1 Cu at 2.33 Å and 5 Rb (2 at 3.25 and 3 at 3.27 Å)"}, "shortest_distances_of_other_pairs_Å": {"Rb–Cu": 3.61}, "lowest_mixture_of_other_formulas": [{"formula": "Rb2CuCl4", "space_group": "Cmce", "share_of_atoms": 0.583, "formation_energy_eV_per_atom": -1.693, "structure_is_from": "the Materials Project"}, {"formula": "RbCl", "space_group": "Pm-3m", "share_of_atoms": 0.333, "formation_energy_eV_per_atom": -2.282, "structure_is_from": "the Materials Project"}, {"formula": "Cu", "share_of_atoms": 0.083}], "energy_above_that_mixture_meV_per_atom": 5}, "structure": {"cell": {"a": 12.412, "b": 4.136, "c": 12.903}, "sites": [["Rb", "4c", 0.0141, 0.25, 0.1727], ["Rb", "4c", 0.1718, 0.25, 0.5273], ["Cu", "4c", 0.2559, 0.25, 0.8088], ["Cl", "4c", 0.1401, 0.25, 0.9501], ["Cl", "4c", 0.274, 0.25, 0.2223], ["Cl", "4c", 0.4353, 0.25, 0.8607]], "relaxed_in": "r²SCAN+rVV10", "before_relaxation": {"source": "a calculated one from the Materials Project", "space_group": "Pnma", "cell": {"a": 12.552, "b": 4.201, "c": 12.988}, "sites": [["Rb", "4c", 0.0132, 0.25, 0.1733], ["Rb", "4c", 0.1726, 0.25, 0.5256], ["Cu", "4c", 0.2563, 0.25, 0.8086], ["Cl", "4c", 0.1402, 0.25, 0.9477], ["Cl", "4c", 0.2724, 0.25, 0.2225], ["Cl", "4c", 0.434, 0.25, 0.8597]]}}, "notes_on_the_results": {"notes": ["Through its 4 Cl, Cu shares corners with 2 Cu (Cu–Cl–Cu 121°). That count leaves out Rb.", "The RbCl in the mixture lies 5 meV per atom below its usual form, which is in space group Fm-3m (COD 9009736).", "The relaxed crystal is itself among the listed phases, one from the Materials Project, and the Materials Project or the COD lists a sample in its space group.", "No moments survive from a start with parallel spins.", "The band gap is direct, at Γ."]}, "run_times": {"relaxation_and_ground_state": ["r²SCAN+rVV10 single point (24 atoms, 12 k-points, spin-polarised): 40 s on 4 vCPUs (AMD EPYC).", "r²SCAN+rVV10 single point (24 atoms, 81 k-points): 13 s on 16 vCPUs (AMD EPYC).", "r²SCAN+rVV10 relaxation (24 atoms, 12 k-points, 5 steps): 14 s on 16 vCPUs (AMD EPYC).", "r²SCAN+rVV10 single point with band energies, 2 runs (24 atoms, 20 k-points): 8 s (bands at 4 k-points) and 29 s (bands at 54 k-points) on 16 vCPUs (AMD EPYC).", "Together these used 20 vCPU-minutes."]}}